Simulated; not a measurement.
{"formula": "K2BaV3F12", "space_group": "C2/m", "property": "magnetic ground state among collinear orders", "method": {"name": "r²SCAN+U (U = 1 eV on V)", "program": "dft", "known_error": "On oxides and halides with a U in our tests, it told rightly whether a magnet has a net moment or is an antiferromagnet in 158 of 184, missed measured ordered moments by 0.3 μB on average, and gave an order to 10 of 11 that really have none. Its competing phases and elements may have used any of our builds. Put on one zero, their energies agreed within 0.13 meV per atom in nine of ten, but about one magnetic run in fifty ended in another state."}, "notes": ["The moments are spins alone, and a site's is that within a sphere whose radius is about 0.4 of its atom's shortest bond.", "A label such as V2 counts that element's sites, in the structure's order.", "The polarisation is averaged over about 0.1 eV.", "With a U, an order of the d orbitals can distort a crystal far more than it really does."], "caution": "Some of these results are doubtful; see the notes after them.", "structure": {"cell": {"a": 13.027, "b": 7.462, "c": 7.068, "beta": 122.3}, "sites": [["K", "4i", 0.3436, 0, 0.1266], ["Ba", "2a", 0, 0, 0], ["V", "2c", 0, 0, 0.5], ["V", "4f", 0.25, 0.25, 0.5], ["F", "4i", 0.1283, 0, 0.8003], ["F", "4i", 0.3046, 0, 0.5259], ["F", "8j", 0.0771, 0.1826, 0.4145], ["F", "8j", 0.1831, 0.2345, 0.1739]], "relaxed_in": "r²SCAN+U (U = 1 eV on V)", "starting_structure": "a calculated one from the Alexandria database"}, "values": {"magnetic_order": "ferromagnetic", "kind_of_order_is_decided_in_this_method": false, "net_moment_μB_per_formula_unit": 7.0, "magnetisation_T": 0.28, "site_moments_μB": {"V2": 1.89, "V1": 1.51}, "spin_polarisation_at_fermi_level_percent": 100, "whole_band_gap_of_the_insulating_spin_eV": 6.32, "list_of_orders": [{"order": "parallel spins", "energy_meV_per_magnetic_atom": 0}, {"order": "spins opposed in none of the V2–V2 pairs at 3.73 Å, all of the V1–V2 pairs at 3.75 Å, none at 6.28 Å and all of the V2–V2 pairs at 6.57 Å", "energy_meV_per_magnetic_atom": 0.1}, {"order": "spins opposed in none of the V2–V2 pairs at 3.73 Å, half of the V1–V2 pairs at 3.75 Å, half at 6.28 Å and none of the V2–V2 pairs at 6.57 Å", "energy_meV_per_magnetic_atom": 0.1}, {"order": "spins opposed in all of the V2–V2 pairs at 3.73 Å, half of the V1–V2 pairs at 3.75 Å, half at 6.28 Å and all of the V2–V2 pairs at 6.57 Å", "energy_meV_per_magnetic_atom": 54}]}, "ground_state": {"method": "r²SCAN+U", "program": "dft", "energy_above_hull_meV_per_atom": 33}, "notes_on_the_results": {"notes": ["By their coarse meshes of k-points, the list's energies can be several meV off.", "The crystal's relaxation moved far from the starting structure.", "The crystal's relaxation began in space group R-3m with 18 atoms in the primitive cell, and didn't keep that symmetry.", "The magnetic order is undecided, since the lowest states are too close to rank with confidence. One of them has opposed spins and no net moment, and the values are for another. The pairs that F bridges at over 140° are V–F–V at 3.73 Å (143°).", "This is the lowest state found from 22 collinear starts. The list's distances and energies, per V, are from rougher runs with fewer k-points, on one structure close to the final one. The list leaves out further states, from +0.1 up.", "Parallel spins gain 17.0 meV per V by a distortion that changes the crystal's symmetry, to which an opposed order led.", "The electrons with a U may settle in several states, and this is the lowest that a search found in this cell. The orbitals with a U have less symmetry than the starting structure, and the atoms were free to follow.", "The ground state's Fermi level lies about 0.3 eV above a gap of about 0.6 eV, with 1 electron between them for every 18 atoms, and about 0.3 eV below a gap of about 1.1 eV, with 2 holes between them for every 18 atoms. It is a half-metal, with its gap in the minority spin.", "The crystal comes out as a metal with its U, which suits insulators: a U favours moments, and an order of charges or orbitals that would open a gap can be missed."]}}